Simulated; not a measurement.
{"formula": "Rb3PuO4", "space_group": "P2/c", "property": "Bader charges", "method": {"name": "r²SCAN+U (U = 1 eV on Pu), with Bader's analysis of the density", "program": "our DFT code", "known_error": "In our tests on over 100 crystals, our DFT code's and VASP's mean charges of an element differed by 0.01 e in the median, and by about 0.3 e at most, in perchlorates, where our DFT code's match a calculation with all the electrons."}, "notes": ["A Bader charge is not an oxidation state: in a salt it's usually smaller, and in an alloy it also counts how the atoms share the space.", "Our own script averages the atoms' charges, and gives any maximum of the density on a bond between two like atoms of a non-metal or metalloid to those atoms.", "The values leave out spin–orbit coupling.", "The remaining notes are on the crystal's structure and ground state.", "r²SCAN+U can choose the wrong magnetic order, or give one to a crystal that really has none."], "caution": "The crystal's structure or ground state is in some doubt; see the notes after the results.", "values": {"mean_charges_e": {"Rb": 0.83, "Pu": 2.51, "O": -1.25}, "mean_basin_volumes_Å3": {"Rb": 25.8, "Pu": 15.6, "O": 16.6}}, "structure": {"cell": {"a": 6.882, "b": 7.762, "c": 6.31, "beta": 108.96}, "sites": [["Rb", "2e", 0, 0.1167, 0.25], ["Rb", "2e", 0, 0.6365, 0.25], ["Rb", "2f", 0.5, 0.3879, 0.25], ["Pu", "2f", 0.5, 0.8922, 0.25], ["O", "4g", 0.3006, 0.2954, 0.5764], ["O", "4g", 0.3274, 0.0841, 0.0126]], "relaxed_in": "r²SCAN+U (U = 1 eV on Pu)", "starting_structure": "a calculated one from the Alexandria database"}, "ground_state": {"method": "r²SCAN+U", "program": "our DFT code", "energy_above_hull_meV_per_atom": 0, "magnetic_order": "ferromagnetic", "kind_of_order_is_decided_in_this_method": false}, "notes_on_the_results": {"notes": ["The remaining notes are on the crystal's structure and ground state.", "The ground state's moments on plutonium are the spins alone, without the orbital moments that spin–orbit coupling brings. The real moments on plutonium, and their order, may be quite different, or they may vanish.", "The magnetic order is undecided, since the lowest states are too close to rank with confidence.", "An order of the f orbitals shifts atoms by up to 0.01 Å, which is averaged out in the structure that is given."]}, "run_times": {"this_property": ["Our DFT code, r²SCAN+U single point with Bader charges (16 atoms, 120 k-points, spin-polarised): 2.0 min on 16 vCPUs (Intel Xeon)."]}}